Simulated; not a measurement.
{"material": "amorphous Sb₅₄Ge₁₃Te₃₃", "nominal_atomic_percent": {"Ge": 13.0, "Sb": 54.0, "Te": 33.0}, "how_its_cells_were_made": "A learned potential (a NEP) cooled 6 melts of about 100 atoms (starting temperature 1200 K) at 0.7 to 2.1 K/ps, under 0.3 GPa, and another, PET-MAD, annealed them. VASP, in r²SCAN+rVV10 without spin, then relaxed each glass's atoms and volume at 0 K. The melts were cooled under a load, which was chosen to bring six trial glasses near their measured densities. So fast a quench leaves more disorder than a real glass has, and the composition may really crystallise or unmix.", "cell": "Number 1 of 6. One cell's values scatter about the glass's.", "atoms_in_the_cell": {"Ge": 13, "Sb": 54, "Te": 33}, "structure": {"method": "A learned potential's quench, last relaxed in r²SCAN+rVV10 by our DFT code.", "cubic_cell_side_angstrom": 14.867, "positions_angstrom": {"Ge": [[8.13, 0.83, 3.18], [4.04, 6.62, 3.8], [2.62, 2.09, 7.99], [13.96, 10.7, 2.28], [5.44, 13.42, 13.71], [13.0, 3.74, 0.35], [12.35, 10.17, 4.05], [9.56, 2.58, 13.86], [11.86, 6.65, 7.96], [11.45, 8.24, 2.85], [5.04, 9.94, 12.72], [3.45, 13.55, 4.99], [2.84, 4.43, 10.88]], "Sb": [[10.74, 9.03, 7.53], [14.02, 6.61, 6.29], [13.51, 6.32, 14.62], [8.13, 4.01, 0.85], [6.16, 3.5, 9.22], [6.39, 4.98, 13.56], [12.39, 10.09, 9.68], [1.27, 3.92, 12.98], [7.82, 1.13, 8.58], [4.66, 6.42, 10.66], [9.67, 5.19, 7.43], [9.68, 7.11, 4.47], [2.12, 12.21, 14.86], [6.48, 9.74, 10.33], [3.8, 6.64, 7.89], [5.47, 11.05, 7.97], [9.88, 6.94, 11.68], [0.93, 7.13, 8.55], [0.99, 1.74, 5.78], [8.38, 9.64, 5.02], [10.46, 9.1, 0.53], [13.5, 6.55, 2.6], [6.26, 14.19, 10.22], [7.38, 13.69, 4.74], [7.63, 6.84, 2.35], [6.24, 1.13, 6.13], [8.73, 0.05, 14.26], [4.17, 13.99, 1.15], [5.88, 8.49, 6.6], [6.45, 0.82, 12.64], [14.25, 12.78, 11.2], [10.54, 0.54, 11.0], [13.47, 2.86, 4.09], [0.45, 14.56, 13.17], [10.81, 13.38, 13.0], [12.9, 14.73, 9.59], [2.46, 4.2, 1.72], [2.38, 0.6, 3.51], [8.14, 12.04, 10.77], [10.44, 0.37, 1.94], [5.21, 12.33, 3.35], [10.54, 0.89, 6.37], [12.1, 2.44, 12.98], [1.56, 13.41, 9.34], [1.43, 11.85, 5.51], [4.42, 3.89, 6.9], [10.39, 11.86, 4.77], [10.78, 3.67, 9.67], [10.66, 6.41, 14.44], [1.79, 8.04, 14.6], [12.76, 0.06, 14.5], [12.4, 5.89, 10.5], [6.34, 1.71, 1.37], [12.74, 10.82, 14.79]], "Te": [[2.82, 8.34, 11.67], [1.94, 5.26, 4.56], [12.39, 2.8, 7.29], [3.63, 9.96, 0.75], [13.71, 9.44, 6.18], [11.7, 12.47, 8.29], [14.84, 9.78, 13.2], [0.47, 12.89, 2.55], [11.24, 3.81, 2.35], [2.0, 10.84, 8.28], [4.11, 2.1, 10.61], [0.07, 2.32, 1.68], [7.17, 7.64, 13.61], [6.35, 5.58, 4.61], [0.33, 1.82, 11.3], [8.19, 12.04, 7.8], [8.43, 7.48, 8.65], [7.28, 11.61, 13.88], [0.01, 14.05, 6.82], [8.81, 2.71, 4.94], [3.61, 12.33, 12.13], [3.24, 2.48, 14.3], [8.49, 3.88, 11.78], [3.78, 9.07, 4.76], [10.51, 9.79, 11.73], [12.43, 0.17, 4.24], [0.88, 4.32, 9.03], [7.24, 9.64, 2.47], [4.15, 14.43, 7.34], [4.43, 2.71, 3.38], [4.47, 6.45, 1.19], [10.06, 12.38, 2.01], [0.66, 8.59, 2.62]]}}, "density": {"method": "The volume that VASP's r²SCAN+rVV10 gave after the learned potential's quench.", "known_error": "It was about 4% under the measured density in 32 chalcogenide glasses and films.", "g_per_cm3": 5.93}, "thermal_conductivity": {"method": "Calculated by the harmonic theory of Allen and Feldman, in r²SCAN+rVV10 without spin, by our plane-wave PAW DFT code. That relaxed the cell's atoms again at its volume, to 0.003 eV/Å, and found its force constants by perturbation theory, at 300 eV and Γ. They were interpolated to 4×4×4 wavevectors. The long-ranged forces of the Born charges are left out in this cell, where the filled and empty levels at that k-point, which may be a defect's, lie within 0.5 eV, and the levels there are smeared by 0.05 eV. A mode's diffusivity sums its couplings to the others by the heat flux, and we gave that sum's delta function a Gaussian's standard deviation of 0.29 meV, which is four spacings of the lower half of the modes. The modes have Bose–Einstein statistics, and the structure is frozen at every temperature. Anharmonicity, the long free paths of sound waves, any electrons' heat and a film's interfaces are left out.", "known_error": "It usually reads low, and it failed its check on changes. For about 35 chalcogenide glasses and films at room temperature, it gave a median of about 0.75 of the measured value, and 0.6 to 1.15 for eight in ten. Most bulk selenides read about 0.7, as did Ge₂Sb₂Te₅, the best-measured film, while one laboratory's films and two Te-rich glasses mostly read high. It followed the changes among bulk Ge–Ga–Se glasses, but among like tellurides it did worse than assuming none. Other temperatures are unchecked, and many such glasses soften or crystallise below 600 K.", "at_300_k_w_per_m_k": 0.154, "along_x_y_and_z_at_300_k_w_per_m_k": [0.149, 0.14, 0.173], "by_temperature_w_per_m_k": {"100 K": 0.145, "150 K": 0.151, "200 K": 0.153, "250 K": 0.154, "300 K": 0.154, "400 K": 0.155, "500 K": 0.155, "600 K": 0.155}}, "notes_on_the_results": {"remarks": ["4 of the 6 melts showed Bragg peaks at first, and ended amorphous only when cooled again, faster."]}, "run_times": ["r²SCAN+rVV10 relaxation, perturbation theory and Allen–Feldman sums in our DFT code (100 atoms): 2,990 s on 16 vCPUs (AMD EPYC)."]}